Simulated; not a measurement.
{"formula": "Sc2Zn6Ge3", "space_group": "P-62m", "property": "plasma frequency and Fermi velocity", "method": {"name": "r²SCAN", "program": "The DFT code and BoltzTraP2 26.3.1", "known_error": "In our tests on 28 metals, its plasma frequencies missed the measured ones by 13% in the median and were mostly too high, most of all in the magnets Fe and FeSn, at 1.7 and 2.6 times the measured."}, "notes": ["BoltzTraP2 interpolated the bands from 108 irreducible k-points. The sums over the Fermi surface are at 300 K, without spin–orbit coupling. The plasma frequency is Drude's, unscreened. All electrons are taken to have one mean free path λ, which isn't calculated. Correlations that make electrons heavier are left out."], "values": {"plasma_frequency_eV": 2.21, "rms_fermi_velocity_1e5_m_per_s": 4.15, "resistivity_times_mean_free_path_1e-16_ohm_m2": 43.6, "lowest_plasma_frequency_eV": 2.04, "highest_plasma_frequency_eV": 2.5, "resistivity_times_mean_free_path_along_best_axis_1e-16_ohm_m2": 34.4, "resistivity_times_mean_free_path_along_worst_axis_1e-16_ohm_m2": 50.3}, "structure": {"cell": {"a": 7.416, "c": 3.88}, "sites": [["Sc", "2c", "1/3", "2/3", 0], ["Zn", "3f", 0.1933, 0, 0], ["Zn", "3g", 0.7187, 0, 0.5], ["Ge", "3g", 0.3952, 0, 0.5]], "relaxed_in": "r²SCAN", "starting_structure": "a calculated one from the Alexandria database"}, "ground_state": {"method": "r²SCAN", "program": "dft", "energy_above_hull_meV_per_atom": 52, "magnetic_order": "none"}, "notes_on_the_results": {"notes": ["The plasma frequency is 2.04 eV in the ab plane and 2.50 along c, with a root mean square of 2.21. On their own k-mesh, these sums have 0.18 states per eV and atom at the Fermi level.", "The resistivity times λ is 50.3 × 10⁻¹⁶ Ω m² in the ab plane and 34.4 along c, with a harmonic mean of 43.6."]}, "run_times": {"this_property": ["r²SCAN single point with band energies (11 atoms, 270 k-points, bands at 56 k-points): 22 s on 4 vCPUs (AMD EPYC).", "r²SCAN single point with band energies, 2 runs (11 atoms, 270 k-points): 12 s (bands at 108 k-points) and 21 s (bands at 320 k-points) on 16 vCPUs (AMD EPYC).", "BoltzTraP2, band interpolation and Boltzmann transport, 2 runs (11 atoms, 3 bands): 3 s (56 irreducible k-points) and 3 s (108 irreducible k-points) on 4 vCPUs (Intel Xeon).", "Together these used 11 vCPU-minutes."]}}